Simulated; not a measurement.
{"formula": "Zr4Ti2In3N3", "space_group": "C2/c", "property": "electric field gradients and quadrupole couplings", "method": {"name": "r²SCAN", "program": "dft", "known_error": "In our tests on 74 crystals, 83 quadrupole couplings of various elements lay typically 10% from the measured ones, and within 25% four times in five, though small ones can be far off."}, "notes": ["The gradients are for atoms at rest. Vzz is the tensor's principal value of largest size. A coupling is the size of eQVzz/h, for the isotope's tabulated quadrupole moment Q (Stone, IAEA, INDC(NDS)-0833, 2021). A site's number counts its element's sites in the structure's order.", "Spin–orbit coupling is left out, which can move the gradients at and beside In. In our tests it moved some heavy elements' by next to nothing, and Bi's in Bi₂Se₃ by over half."], "values": {"sites": {"Zr1": {"Vzz_1e21_V_per_m2": 3.52, "asymmetry": 0.22, "isotope": "91Zr", "quadrupole_coupling_size_MHz": 15.0, "highest_NQR_line_MHz": 4.45}, "Zr2": {"Vzz_1e21_V_per_m2": 3.46, "asymmetry": 0.24, "isotope": "91Zr", "quadrupole_coupling_size_MHz": 14.7, "highest_NQR_line_MHz": 4.37}, "Ti": {"Vzz_1e21_V_per_m2": 1.55, "asymmetry": 0.38, "isotope": "49Ti", "quadrupole_coupling_size_MHz": 9.25, "highest_NQR_line_MHz": 1.95}, "In1": {"Vzz_1e21_V_per_m2": -23.0, "asymmetry": 0.18, "Vzz_axis": "at 90° to its shortest bond (to In)", "isotope": "115In", "quadrupole_coupling_size_MHz": 430, "highest_NQR_line_MHz": 71.5}, "In2": {"Vzz_1e21_V_per_m2": -23.0, "asymmetry": 0.17, "Vzz_axis": "at 89° to its shortest bond (to In)", "isotope": "115In", "quadrupole_coupling_size_MHz": 429, "highest_NQR_line_MHz": 71.3}, "N1": {"Vzz_1e21_V_per_m2": 0.55, "asymmetry": 0.43, "isotope": "14N", "quadrupole_coupling_size_MHz": 0.272, "highest_NQR_line_MHz": 0.233}, "N2": {"Vzz_1e21_V_per_m2": -0.25, "asymmetry": 0.15, "isotope": "14N", "quadrupole_coupling_size_MHz": 0.123, "highest_NQR_line_MHz": 0.096}}}, "structure": {"cell": {"a": 9.662, "b": 5.579, "c": 14.979, "beta": 102.46}, "sites": [["Zr", "8f", 0.1123, 0.0816, 0.0856], ["Zr", "8f", 0.2204, 0.0842, 0.4144], ["Ti", "8f", 0.0585, 0.416, 0.9237], ["In", "4e", 0, 0.8984, 0.25], ["In", "8f", 0.1576, 0.4252, 0.2491], ["N", "4c", 0.25, 0.25, 0], ["N", "8f", 0.0801, 0.259, 0.5]], "relaxed_in": "r²SCAN", "starting_structure": "a calculated one from the Open Quantum Materials Database"}, "ground_state": {"method": "r²SCAN", "program": "dft", "energy_above_hull_meV_per_atom": 24, "magnetic_order": "none"}, "notes_on_the_results": {"notes": ["By Löwdin's projections, In1's p orbital along the axis of Vzz holds 1.06 electrons, and the two across it 0.65 each on average; In2's p orbital along the axis of Vzz holds 1.06 electrons, and the two across it 0.65 each on average. These counts move charge from anions to cations, so they compare only between sites with like neighbours, and to about 0.03 electron. In our tests such counts followed large changes of a gradient, but not always those of about 10%.", "At Zr1, Zr2, Ti, N1 and N2, a coarser mesh of k-points may change the gradient by up to a quarter, or by 0.04 × 10²¹ V/m² where it is small."]}, "run_times": {"this_property": ["r²SCAN single point with electric field gradients, 2 runs (24 atoms): 25 s (540 k-points) and 42 s (243 k-points) on 16 vCPUs.", "r²SCAN single point (24 atoms, 243 k-points): 25 s on 16 vCPUs (AMD EPYC).", "Together these used 25 vCPU-minutes."]}}